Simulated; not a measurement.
{"formula": "Li2BaGeSe2S2", "space_group": "C2", "property": "Bader charges", "method": {"name": "r²SCAN, with Bader's analysis of the density", "program": "our DFT code", "known_error": "In our tests on over 100 crystals, our DFT code's and VASP's mean charges of an element differed by 0.01 e in the median, and by about 0.3 e at most, in perchlorates, where our DFT code's match a calculation with all the electrons."}, "notes": ["A Bader charge is not an oxidation state: in a salt it's usually smaller, and in an alloy it also counts how the atoms share the space.", "Our own script averages the atoms' charges, and gives any maximum of the density on a bond between two like atoms of a non-metal or metalloid to those atoms.", "The remaining notes are on the crystal's structure and ground state.", "The gap in r²SCAN is typically 20 to 30% too narrow, by our tests."], "values": {"mean_charges_e": {"Li": 0.89, "Ba": 1.49, "Ge": 1.27, "Se": -1.08, "S": -1.19}, "mean_basin_volumes_Å3": {"Li": 4.2, "Ba": 27.0, "Ge": 13.7, "Se": 38.1, "S": 34.4}}, "structure": {"cell": {"a": 10.67, "b": 6.833, "c": 6.833, "beta": 128.83}, "sites": [["Li", "4c", 0.2493, 0, 0.2664], ["Ba", "2a", 0, 0.492, 0], ["Ge", "2b", 0, 0.0147, 0.5], ["Se", "4c", 0.1585, 0.8108, 0.8554], ["S", "4c", 0.1605, 0.1971, 0.4711]], "relaxed_in": "r²SCAN", "starting_structure": "a calculated one from the Open Quantum Materials Database"}, "ground_state": {"method": "r²SCAN", "program": "our DFT code", "energy_above_hull_meV_per_atom": 5, "magnetic_order": "none"}, "run_times": {"this_property": ["Our DFT code, r²SCAN single point with Bader charges (8 atoms, 192 k-points): 37 s on 4 vCPUs (Intel Xeon)."]}}